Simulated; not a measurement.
{"formula": "K3CeU2Te6", "space_group": "C2/m", "property": "electric field gradients and quadrupole couplings", "method": {"name": "r²SCAN+rVV10", "program": "dft", "known_error": "In our tests on 74 crystals, none a known magnet or with a U, 83 quadrupole couplings lay typically 10% from the measured ones, but small ones can be far off, and in four salts with nearly degenerate d orbitals Fe's Mössbauer splittings were mostly 1.6 to 3 times too large."}, "notes": ["The gradients are for atoms at rest. Vzz is the tensor's principal value of largest size. A coupling is the size of eQVzz/h, for the isotope's tabulated quadrupole moment Q (Stone, IAEA, INDC(NDS)-0833, 2021). A site's number counts its element's sites in the structure's order.", "Spin–orbit coupling is left out, which can move the gradients at and beside Ce, U and Te. In our tests it moved some heavy elements' by next to nothing, and Bi's in Bi₂Se₃ by over half.", "The remaining notes are on the crystal's structure and ground state.", "r²SCAN leaves the 4f electron of trivalent Ce at the Fermi level, which can make an insulator a metal. A partly filled 4f shell has several states in r²SCAN, and a calculation can end in one that is up to 0.1 eV per atom above the lowest.", "A partly filled 5f shell has several states in r²SCAN, and a calculation can end in one that is up to 0.1 eV per atom above the lowest, with another gap and another ranking of the magnetic orders.", "The ground state's moments on uranium are the spins alone, without the orbital moments that spin–orbit coupling brings. The real moments on uranium, and their order, may be quite different, or they may vanish.", "Beside the open 4f shell of trivalent Ce, Eu or Yb, the gap in r²SCAN+rVV10 usually opens at the 4f levels, and was 4 to 8 times too narrow in our tests on five oxides.", "With spin–orbit coupling a gap in r²SCAN+rVV10 is usually too narrow, so it needn't be nearer the real one than the gap without.", "r²SCAN+rVV10 can choose the wrong magnetic order, or give one to a crystal that really has none."], "caution": "The crystal's structure or ground state is in some doubt; see the notes after the results.", "structure": {"cell": {"a": 7.985, "b": 13.831, "c": 8.519, "beta": 108.21}, "sites": [["K", "2a", 0, 0, 0], ["K", "4g", 0, 0.3343, 0], ["Ce", "2d", 0, 0.5, 0.5], ["U", "4h", 0, 0.167, 0.5], ["Te", "4i", 0.2369, 0, 0.7177], ["Te", "8j", 0.2406, 0.3323, 0.7183]], "relaxed_in": "r²SCAN+rVV10", "starting_structure": "a calculated one from the Alexandria database"}, "values": {"sites": {"K1": {"Vzz_1e21_V_per_m2": -0.69, "asymmetry": 0.14, "Vzz_axis": "at 44° to its shortest bond (to Te)", "isotope": "39K", "quadrupole_coupling_size_MHz": 1.01, "highest_NQR_line_MHz": 0.508}, "K2": {"Vzz_1e21_V_per_m2": -0.68, "asymmetry": 0.08, "Vzz_axis": "at 48° to its shortest bond (to Te)", "isotope": "39K", "quadrupole_coupling_size_MHz": 0.996, "highest_NQR_line_MHz": 0.499}, "Ce": {"Vzz_1e21_V_per_m2": null}, "U": {"Vzz_1e21_V_per_m2": null}, "Te1": {"Vzz_1e21_V_per_m2": 0.5, "asymmetry": 0.59}, "Te2": {"Vzz_1e21_V_per_m2": -0.46, "asymmetry": 0.78}}}, "ground_state": {"method": "r²SCAN+rVV10", "program": "dft", "energy_above_hull_meV_per_atom": 0, "magnetic_order": "antiferromagnetic"}, "notes_on_the_results": {"notes": ["In 10²¹ V/m², Vzz comes out as +1.13 (asymmetry 0.19) at Ce and +2.84 (asymmetry 0.20) at U. That isn't given as a value, since the f shell may be partly filled, and this calculation can't be relied on for which of its orbitals are filled.", "The gradients are those of the magnetic state, whose order, uneven filling of the orbitals or slight distortion can give a site a gradient or an asymmetry that the structure's symmetry forbids. Where it makes a site's atoms differ, the largest is given. Vzz runs from −0.46 to +0.43 at Te2. An NQR line leaves out the hyperfine field of that order, which would split it.", "The remaining notes are on the crystal's structure and ground state.", "The ground state's band edges weren't searched for again with spin–orbit coupling, so its gap with that may be too wide."]}, "run_times": {"this_property": ["r²SCAN+rVV10 single point with electric field gradients, with its SCF unconverged, 2 runs (24 atoms, 64 k-points, spin-polarised): 15 to 41 min each on 16 vCPUs (Intel Xeon).", "r²SCAN+rVV10 single point with electric field gradients (24 atoms, 64 k-points, spin-polarised): 40 min on 32 vCPUs (Intel Xeon).", "Together these used 36 vCPU-hours."]}}